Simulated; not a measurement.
{"formula": "Ga2AsP", "space_group": "P-4m2", "property": "effective masses", "method": {"name": "r²SCAN without spin–orbit coupling or phonons, as the bare bands' conductivity masses, averaged over each edge's carriers at 300 K", "program": "The DFT code and BoltzTraP2 26.3.1", "known_error": "In our tests against HSE06 with spin–orbit coupling, r²SCAN's mean masses were 8% off for the electrons of 12 semiconductors and 13% off for the holes of nine, which were mostly too light."}, "notes": ["A carrier's mass is the harmonic mean over directions.", "The distance to the next band is the least at one k-point, among the states within 0.1 eV of the edge.", "Spin–orbit coupling splits a degenerate valence top, and can make the holes' density-of-states mass lighter.", "The remaining notes are on the crystal's structure and ground state.", "The gap in r²SCAN is typically 20 to 30% too narrow, by our tests."], "structure": {"cell": {"a": 3.929, "c": 5.559}, "sites": [["Ga", "2g", 0, 0.5, 0.2585], ["As", "1a", 0, 0, 0], ["P", "1c", 0.5, 0.5, 0.5]], "relaxed_in": "r²SCAN", "starting_structure": "an ordered model of a disordered alloy, made by putting other elements into a structure from the Materials Project or the Crystallography Open Database and relaxing it with the learned potential PET-OMat"}, "values": {"electron_mass_mₑ": 0.33, "electron_masses_by_direction_mₑ": {"in the ab plane": 0.41, "along c": 0.24}, "electron_density_of_states_mass_mₑ": 0.41, "effective_density_of_conduction_states_at_300_K_per_cm3": 6.7e+18, "conduction_bottom_at": "M", "distance_to_the_next_conduction_band_eV": 0.03, "hole_mass_mₑ": 0.38, "hole_masses_by_direction_mₑ": {"in the ab plane": 0.38, "along c": 0.4}, "hole_density_of_states_mass_mₑ": 1.0, "effective_density_of_valence_states_at_300_K_per_cm3": 2.6e+19, "valence_top_at": "Γ", "distance_to_the_next_valence_band_eV": 0.0}, "ground_state": {"method": "r²SCAN", "program": "dft", "energy_above_hull_meV_per_atom": 8, "magnetic_order": "none"}, "notes_on_the_results": {"notes": ["Two bands meet at the valence top."]}, "run_times": {"this_property": ["r²SCAN single point with band energies, 6 runs (4 atoms, 96 k-points): from 7 s (bands at 72 k-points) to 10 s (bands at 320 k-points) on 4 vCPUs (AMD EPYC), summing to 57 s.", "BoltzTraP2, band interpolation and Boltzmann transport (4 atoms, 6 bands, 771 irreducible k-points): 33 s on 4 vCPUs (Intel Xeon).", "Together these used 6.0 vCPU-minutes."]}}